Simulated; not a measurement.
{"formula": "DyPdGa", "space_group": "Pnma", "property": "plasma frequency and Fermi velocity", "method": {"name": "r²SCAN", "program": "Our DFT code and BoltzTraP2 26.3.1", "known_error": "In our tests on 28 metals, its plasma frequencies missed the measured ones by 13% in the median and were mostly too high, most of all in the magnets Fe and FeSn, at 1.7 and 2.6 times the measured."}, "notes": ["BoltzTraP2 interpolated the bands from 1050 irreducible k-points. The sums over the Fermi surface are at 300 K, without spin–orbit coupling. The plasma frequency is Drude's, unscreened. All electrons are taken to have one mean free path λ, which isn't calculated. Correlations that make electrons heavier are left out.", "The remaining notes are on the crystal's structure and ground state.", "Dy is calculated as trivalent, with its 4f electrons held in the core, so their moment and levels are left out. Its PAW file is pslibrary's, regenerated with an added f projector that was set by agreement with VASP."], "caution": "The crystal's structure or ground state is in some doubt; see the notes after the results.", "values": {"plasma_frequency_eV": 3.84, "rms_fermi_velocity_1e5_m_per_s": 4.59, "resistivity_times_mean_free_path_1e-16_ohm_m2": 16.1, "lowest_plasma_frequency_eV": 3.08, "highest_plasma_frequency_eV": 4.17, "resistivity_times_mean_free_path_along_best_axis_1e-16_ohm_m2": 13.5, "resistivity_times_mean_free_path_along_worst_axis_1e-16_ohm_m2": 24.5}, "structure": {"cell": {"a": 6.928, "b": 4.45, "c": 7.547}, "sites": [["Dy", "4c", 0.0174, 0.25, 0.2002], ["Pd", "4c", 0.2853, 0.25, 0.9065], ["Ga", "4c", 0.1793, 0.25, 0.5781]], "relaxed_in": "r²SCAN", "starting_structure": "a calculated one from the Materials Project"}, "ground_state": {"method": "r²SCAN", "program": "our DFT code", "energy_above_hull_meV_per_atom": 0, "magnetic_order_without_4f_moments": "none"}, "notes_on_the_results": {"notes": ["The plasma frequency is 4.17 eV along a, 4.16 along b and 3.08 along c, with a root mean square of 3.84. On their own k-mesh, these sums have 0.52 states per eV and atom at the Fermi level.", "The resistivity times λ is 13.5 × 10⁻¹⁶ Ω m² along a, 13.9 along b and 24.5 along c, with a harmonic mean of 16.1.", "The remaining notes are on the crystal's structure and ground state.", "Learned potentials relaxed some other structures of this formula and put them higher, and DFT didn't calculate them, so one may still be lower."]}, "run_times": {"this_property": ["Our DFT code, r²SCAN single point with band energies, 7 runs (12 atoms, 192 k-points): from 12 s (bands at 69 k-points) to 39 s (bands at 1,050 k-points) on 16 vCPUs (AMD EPYC), summing to 2.5 min.", "BoltzTraP2, band interpolation and Boltzmann transport, 4 runs (12 atoms, 8 bands): from 5 s (69 irreducible k-points) to 9 s (1,050 irreducible k-points) on 4 vCPUs (AMD EPYC), summing to 25 s.", "Together these used 42 vCPU-minutes."]}}